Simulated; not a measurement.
{"conductor": "Ru (hcp)", "grain_boundary": "asymmetric 22° boundary (10 -9 -1 7)/(5 -11 6 7)", "guest": "O", "series": ["One O atom in each repeat of the asymmetric 22° boundary (10 -9 -1 7)/(5 -11 6 7) of Ru (hcp)"], "method_of_the_energies": "Plane-wave PAW DFT in our DFT code, at 0 K, without vibrations or spin–orbit coupling. The periodic cell has 272 atoms, and two boundaries about 16 Å apart, which an inversion makes alike. r²SCAN relaxed its atoms (to 0.015 eV/Å, on a coarser mesh, and without the program's test for saddles) and its third vector. The energies are single points on a mesh of 18 k-points in the whole zone, in a single layer along the normal, with a Gaussian smearing of 0.15 eV extrapolated to none, and with the search for lower electronic states on. Those in PBEsol and RPBE are on r²SCAN's structures, scaled evenly to each method's own bulk volume. The plane waves fade out smoothly around 540 eV in r²SCAN, 510 eV in PBEsol and 510 eV in RPBE. The segregation energy is the cost of moving the guest to the boundary from the perfect crystal, so a negative one favours the boundary. In the perfect crystal the guest has the lowest of 3 forms that r²SCAN relaxed, in holes that a learned potential proposed or in an atom's place. That cell is fixed, and has 144 sites and 66 k-points. Any of the host's atoms that are gained or lost count at the bulk's energy. The clean boundary has the same cutoffs and k-points.", "method_of_the_resistance": "Landauer transmission at zero bias between two semi-infinite perfect crystals, from plane-wave PAW DFT in our DFT code, in r²SCAN, PBEsol and LAK (the meta-GGA of Lebeda, Aschebrock and Kümmel), all on one structure. The junction's potential comes from a slab of 400 atoms, with about 15 Å or more of each crystal, k-points that span 38 Å or more, a Gaussian smearing of 0.1 eV and no search for lower electronic states. Each crystal's potential comes from a bulk run of its own. The plane waves fade out smoothly around 540 eV in r²SCAN, 510 eV in PBEsol and 570 eV in LAK. The conductance per area, G, is averaged over the electrons' energies at 300 K, with the atoms at rest, and is summed over 50 inequivalent k-points in r²SCAN, on a fixed mesh of 12×8. With G₁ and G₂ the perfect crystals' ballistic conductances, the specific resistance is 1/G − (1/G₁ + 1/G₂)/2, a formula that takes the arriving electrons' directions to be randomised. 1 fΩ m² is 10⁻¹⁵ Ω m². The junction is one boundary of the periodic cell, cut midway to the next on each side, and not relaxed again. The program's second, refined self-consistent run was left out.", "structure_found_by": "The clean boundary is the lowest that r²SCAN relaxed after a search on learned potentials. The learned potential PET-MAD relaxed one O atom in each of 159 of the boundary's holes, which gave 136 unlike sites that lie within 4 Å of its plane and beside a disturbed atom. This series takes that potential's three lowest, and others spread evenly over its ranks. This one was number 26 from the lowest, and r²SCAN relaxed it, with no annealing. The guests repeat with the cell.", "tests": "For three lone O and C atoms at such boundaries in Ru and Cu, finer meshes at the boundary changed the segregation energy by at most 0.025 eV (2.5%). A finer sum over k-points, with 15 Å of each crystal in place of 11, changed the added resistance by at most 3% of itself. Thicker grains weren't tested with a guest. Without one, grains about 1.7 times as thick changed the resistance by 7% in MoSi2, by 4% in Cu and by under 2% in seven other conductors. On 15 ordered grain boundaries in 11 conductors, 25 Å of each crystal in the slab changed the resistance by at most 0.5%. As a second code, SIESTA with TBtrans repeated 21 of our smaller general boundaries and faults in PBEsol, on the same structures and by the same formula. Of those, 9 had guests, and all were drawn at random. Our DFT code's whole resistance differed from SIESTA's by a median 0.9%, and by at most 19%.", "lab_check": "We found no usable measurement of what a known amount of an impurity adds to a boundary's resistance. On elemental metals' clean boundaries this method missed its lab check, as in earlier studies, since real polycrystals resisted up to several times as much. These energies haven't been compared with measurements.", "geometry": {"chosen": "At random, from the boundaries with unlike planes on the two sides that fit a small periodic cell, are turned by over 15° and lie over 10° from a symmetric one. It stands for a general boundary, but isn't a draw from a real film's.", "lower grain": {"plane": "(10 -9 -1 7)", "along_x": "[-1 -4 5 -3]"}, "upper grain": {"plane": "(5 -11 6 7)", "along_x": "[-4 -1 5 -3]"}, "disorientation_deg": 22, "that_smallest_equivalent_rotation's_axis_from_the_boundary's_normal_deg": 68, "largest_strain_of_either_grain_in_the_plane_percent": 0.0, "r²SCAN_lattice_constants_A": [2.704, 2.704, 4.262]}, "doubts": ["Some of these results are doubtful; see the notes after them."], "guests_per_nm2": 0.84, "segregation_energy_eV": {"r²SCAN": -2.01, "PBEsol": -2.14, "RPBE": -1.91}, "resistance": {"r²SCAN": {"specific_resistance_fOhm_m2": 0.648, "conductance_per_fOhm_m2": 0.7829, "perfect_crystal's_ballistic_conductance_per_fOhm_m2": {"lower grain": 1.57, "upper grain": 1.61}, "percent_of_channels_reflected": {"lower grain": 50.2, "upper grain": 51.3}, "percent_that_must_reflect_for_want_of_a_channel_at_the_same_wavevector_of_this_cell": {"lower grain": 2.0, "upper grain": 4.0}, "change_in_the_resistance_on_every_other_k_point_percent": 0.2}, "PBEsol": {"specific_resistance_fOhm_m2": 0.652, "conductance_per_fOhm_m2": 0.7785, "perfect_crystal's_ballistic_conductance_per_fOhm_m2": {"lower grain": 1.56, "upper grain": 1.6}, "percent_of_channels_reflected": {"lower grain": 50.2, "upper grain": 51.3}, "percent_that_must_reflect_for_want_of_a_channel_at_the_same_wavevector_of_this_cell": {"lower grain": 2.0, "upper grain": 5.0}, "change_in_the_resistance_on_every_other_k_point_percent": 0.2}, "LAK": {"specific_resistance_fOhm_m2": 0.652, "conductance_per_fOhm_m2": 0.7815, "perfect_crystal's_ballistic_conductance_per_fOhm_m2": {"lower grain": 1.57, "upper grain": 1.61}, "percent_of_channels_reflected": {"lower grain": 50.3, "upper grain": 51.5}, "percent_that_must_reflect_for_want_of_a_channel_at_the_same_wavevector_of_this_cell": {"lower grain": 2.0, "upper grain": 4.0}, "change_in_the_resistance_on_every_other_k_point_percent": 0.4}}, "its_range_across_methods_as_percent_of_their_mean": 0.6, "resistivity_that_one_such_boundary_across_a_line_every_10_nm_would_add_uOhm_cm": {"r²SCAN": 6.48, "PBEsol": 6.52, "LAK": 6.52}, "the_clean_boundary": {"r²SCAN_energy_J_m2": 2.03, "specific_resistance_fOhm_m2": {"r²SCAN": 0.662, "PBEsol": 0.668, "LAK": 0.664}}, "added_resistance": {"fOhm_m2": {"r²SCAN": -0.014, "PBEsol": -0.016, "LAK": -0.012}, "as_percent_of_the_clean": {"r²SCAN": -2.1, "PBEsol": -2.4, "LAK": -1.9}, "agreement": "Every method has the resistance fall.", "fOhm_m2_on_every_other_k_point": {"r²SCAN": -0.01, "PBEsol": -0.012, "LAK": -0.009}}, "the_boundary": {"about": "In r²SCAN, against the perfect crystal with as many atoms. An atom is disturbed if its dozen or so nearest neighbours lie, as a root mean square, over 0.26 Å from their places on either side. Those counts, the distances and the holes are of the host's atoms alone. A guest's neighbours reach to 1.25 times its shortest bond to another element, allowing for the atoms' sizes.", "guests": [{"height_over_the_boundary's_plane_A": 0.7, "neighbours_A": [["Ru", 1.96], ["Ru", 2.03], ["Ru", 2.04], ["Ru", 2.32]], "Voronoi_volume_A3": 11.5, "Bader_charge_e": -0.97}], "the_guest_in_the_bulk": {"sort": "an added atom", "neighbours_A": [["Ru", 1.88], ["Ru", 1.91], ["Ru", 1.91], ["Ru", 1.91]], "Voronoi_volume_A3": 9.9, "Bader_charge_e": -0.98}, "farthest_that_a_host_atom_moved_A": 1.04, "with_the_guests": {"repeat's_area_A2": 118.5, "excess_volume_A3_per_A2": 0.3, "disturbed_atoms_per_nm2": 33.7, "thickness_of_their_layer_A": 5.3, "change_in_pairs_within_3.24_A_per_nm2": {"Ru–Ru": -14.3}, "shortest_distances_A": {"Ru–Ru": {"here": 2.42, "in_the_bulk": 2.64}}, "roomiest_hole's_distance_to_its_atoms_A": {"here": 2.13, "in_the_bulk": 1.89}}, "clean": {"repeat's_area_A2": 118.5, "excess_volume_A3_per_A2": 0.27, "disturbed_atoms_per_nm2": 32.1, "thickness_of_their_layer_A": 5.0, "change_in_pairs_within_3.24_A_per_nm2": {"Ru–Ru": -13.5}, "shortest_distances_A": {"Ru–Ru": {"here": 2.38, "in_the_bulk": 2.64}}, "roomiest_hole's_distance_to_its_atoms_A": {"here": 2.12, "in_the_bulk": 1.89}}}, "structure": {"repeat_in_the_plane_A": [[8.3278, 0.0, 0.0], [3.4715, 14.2352, 0.0]], "lower_crystal": {"fills_the_heights_below_A": 0.0, "vectors_A": [[-8.3278, 0.0, 0.0], [-3.4715, -14.2352, 0.0], [-2.1951, 1.5626, 0.2277]], "atoms_A": [["Ru", 7.104, 7.653, -0.095], ["Ru", 6.452, 6.411, 2.144]]}, "atoms_between_A": [["Ru", 4.688, 6.588, 0.101], ["Ru", 4.903, 9.226, 0.148], ["Ru", 2.501, 8.149, 0.329], ["Ru", 2.722, 10.796, 0.38], ["Ru", 8.646, 9.706, 0.55], ["Ru", 8.855, 12.345, 0.575], ["Ru", 6.442, 11.275, 0.79], ["Ru", 6.649, 13.9, 0.828], ["Ru", 0.97, 1.225, 1.044], ["Ru", 4.238, 12.846, 1.048], ["Ru", 6.911, 0.153, 1.215], ["Ru", 7.121, 2.785, 1.259], ["Ru", 4.908, 4.346, 1.46], ["Ru", 4.725, 1.712, 1.462], ["Ru", 2.499, 3.281, 1.678], ["Ru", 2.72, 5.924, 1.729], ["Ru", 8.649, 4.842, 1.909], ["Ru", 8.858, 7.49, 1.95], ["Ru", 6.441, 6.413, 2.102], ["Ru", 6.674, 9.033, 2.164], ["Ru", 4.262, 7.977, 2.379], ["Ru", 4.475, 10.623, 2.445], ["Ru", 10.389, 9.562, 2.634], ["Ru", 10.608, 12.202, 2.7], ["Ru", 8.218, 11.074, 2.795], ["Ru", 8.445, 13.728, 2.855], ["Ru", 6.016, 12.664, 3.082], ["Ru", 2.718, 1.06, 3.095], ["Ru", 8.888, 2.615, 3.365], ["Ru", 0.331, -0.014, 3.369], ["Ru", 6.645, 4.204, 3.459], ["Ru", 6.487, 1.524, 3.525], ["Ru", 4.254, 3.106, 3.687], ["Ru", 4.494, 5.709, 3.745], ["Ru", 2.091, 4.677, 3.966], ["Ru", 2.275, 7.334, 4.012], ["Ru", 8.159, 6.274, 4.179], ["Ru", 8.428, 8.901, 4.272], ["Ru", 6.023, 7.731, 4.381], ["Ru", 6.255, 10.391, 4.397], ["Ru", 3.818, 9.387, 4.67], ["Ru", 4.034, 12.028, 4.772], ["Ru", 9.978, 10.945, 4.949], ["Ru", 7.796, 12.405, 4.969], ["Ru", 4.466, 0.857, 5.049], ["Ru", 10.194, 13.586, 5.132], ["Ru", 2.284, 2.41, 5.346], ["Ru", 5.574, 14.066, 5.365], ["Ru", 8.364, 4.049, 5.462], ["Ru", 6.068, 2.922, 5.605], ["Ru", 4.0, 7.073, 5.92], ["Ru", 3.841, 4.383, 5.986], ["Ru", 6.207, 5.517, 5.987], ["Ru", 8.281, 1.381, 6.062], ["Ru", 9.816, 6.179, 6.183], ["Ru", 10.201, 8.773, 6.344], ["Ru", 5.629, 9.078, 6.512], ["Ru", 7.78, 7.714, 6.552], ["Ru", 5.852, 11.738, 6.592], ["Ru", 7.958, 10.239, 6.724], ["Ru", 3.428, 10.829, 7.028], ["Ru", 7.84, 13.571, 7.116], ["Ru", 1.558, 3.967, 7.351], ["Ru", 4.042, 13.403, 7.372], ["Ru", 5.009, 1.762, 7.451], ["Ru", 2.405, 1.051, 7.759], ["Ru", 7.22, 3.34, 7.822], ["O", 8.387, 11.807, 7.949], ["Ru", 3.288, 5.804, 7.976], ["Ru", 3.808, 8.448, 8.14], ["Ru", 7.894, 5.777, 8.175], ["Ru", 10.139, 12.64, 8.247], ["Ru", 3.518, 3.316, 8.62], ["Ru", 9.7, 7.572, 8.638], ["Ru", 7.317, 0.921, 8.651], ["Ru", 5.775, 10.202, 8.659], ["Ru", 5.521, 5.045, 8.848], ["Ru", 6.321, 12.783, 8.988], ["Ru", 10.357, 10.068, 9.103], ["Ru", 6.05, 7.622, 9.246], ["Ru", 0.985, 2.585, 9.341], ["Ru", 4.941, 0.147, 9.518], ["Ru", 3.956, 11.829, 9.587], ["Ru", 1.62, 5.158, 9.742], ["Ru", 7.959, 9.311, 9.788], ["Ru", 5.638, 2.636, 9.926], ["Ru", 1.186, 0.116, 10.023], ["Ru", 3.627, 6.859, 10.2], ["Ru", 8.587, 11.85, 10.256], ["Ru", 7.571, 4.295, 10.384], ["Ru", 4.218, 9.38, 10.56], ["Ru", 3.2, 1.778, 10.631], ["Ru", 8.195, 6.848, 10.69], ["Ru", 10.576, 13.541, 10.749], ["Ru", 3.851, 4.312, 11.0], ["Ru", 6.204, 11.061, 11.04], ["Ru", 10.164, 8.503, 11.23], ["Ru", 7.761, 1.816, 11.25], ["Ru", 5.809, 6.024, 11.421], ["Ru", 6.862, 13.57, 11.477], ["Ru", 10.787, 11.047, 11.614], ["Ru", 1.428, 3.507, 11.738], ["Ru", 6.431, 8.531, 11.824], ["Ru", 5.37, 1.008, 11.991], ["Ru", 4.44, 12.742, 12.145], ["Ru", 2.072, 6.042, 12.163], ["Ru", 8.384, 10.226, 12.324], ["Ru", 6.024, 3.553, 12.381], ["Ru", 1.62, 1.01, 12.594], ["Ru", 4.043, 7.747, 12.638], ["Ru", 9.048, 12.746, 12.766], ["Ru", 7.99, 5.232, 12.855], ["Ru", 4.677, 10.272, 13.037], ["Ru", 3.609, 2.717, 13.088], ["Ru", 8.63, 7.756, 13.24], ["Ru", 7.553, 0.209, 13.308], ["Ru", 4.265, 5.246, 13.499], ["Ru", 6.64, 11.95, 13.537], ["Ru", 10.594, 9.447, 13.733], ["Ru", 8.214, 2.742, 13.735], ["Ru", 6.23, 6.939, 13.957], ["Ru", 3.835, 0.241, 13.974], ["Ru", 2.918, 11.965, 14.16], ["Ru", 1.855, 4.438, 14.233], ["Ru", 6.874, 9.464, 14.37], ["Ru", 5.807, 1.938, 14.469], ["Ru", 2.496, 6.972, 14.634], ["Ru", 4.895, 13.658, 14.669], ["Ru", 8.842, 11.158, 14.867], ["Ru", 6.457, 4.466, 14.876], ["Ru", 2.082, 1.953, 15.095], ["Ru", 4.466, 8.653, 15.114], ["Ru", 9.494, 13.686, 15.311], ["Ru", 8.419, 6.149, 15.352], ["Ru", 5.117, 11.182, 15.534], ["Ru", 4.054, 3.646, 15.599]], "upper_crystal": {"fills_the_heights_above_A": 15.672, "vectors_A": [[-8.3278, 0.0, 0.0], [-3.4715, -14.2352, 0.0], [-4.3766, -2.5046, 0.2277]], "atoms_A": [["Ru", 10.602, 9.447, 13.756], ["Ru", 9.072, 8.676, 15.767]]}}, "notes_on_the_results": {"doubts": ["The host has changed its form, which the added resistance includes. With the guests taken out again, r²SCAN relaxes it to 0.21 eV a repeat above the clean form, where it has 0.624 fΩ m² against the clean form's 0.662."]}, "run_times": ["relaxations of the guest in the boundary's holes, on the learned potential PET-MAD (272 atoms): 1,185 s on 32 vCPUs (AMD EPYC).", "r²SCAN relaxation of the boundary with its guest, in our DFT code (272 atoms): 22 s on one H200.", "r²SCAN single points of the grains' perfect crystals, in our DFT code, 2 runs (2 atoms): 7 to 12 s each on one H200.", "r²SCAN relaxation of the clean boundary, in our DFT code (270 atoms): 11 s on one H200.", "relaxations of the guest in the perfect crystal's holes, on the learned potential PET-MAD (145 atoms): 95 s on 16 vCPUs (Intel Xeon).", "r²SCAN relaxation of the guest in the perfect crystal, in our DFT code, 3 runs (144 to 145 atoms): 184 to 344 s each on 16 vCPUs (AMD EPYC).", "r²SCAN single point of the perfect supercell, in our DFT code (144 atoms): 56 s on 16 vCPUs (AMD EPYC).", "r²SCAN single point of the guest in the perfect crystal, in our DFT code (145 atoms): 90 s on one H200.", "r²SCAN single point of the perfect supercell, in our DFT code (144 atoms): 72 s on one H200.", "PBEsol relaxation of the bulk, in our DFT code (2 atoms): 8 s on 16 vCPUs (AMD EPYC).", "PBEsol single point of the guest in the perfect crystal, in our DFT code (145 atoms): 56 s on one H200.", "PBEsol single point of the perfect supercell, in our DFT code (144 atoms): 40 s on one H200.", "RPBE relaxation of the bulk, in our DFT code (2 atoms): 9 s on 16 vCPUs (AMD EPYC).", "RPBE single point of the guest in the perfect crystal, in our DFT code (145 atoms): 57 s on one H200.", "RPBE single point of the perfect supercell, in our DFT code (144 atoms): 44 s on one H200.", "r²SCAN single point of the bicrystal with its guests, in our DFT code (272 atoms): 172 s on one H200.", "PBEsol single point of the bicrystal with its guests, in our DFT code (272 atoms): 93 s on one H100.", "PBEsol single points of the grains' perfect crystals, in our DFT code (2 atoms): 11 s on one H200.", "RPBE single point of the bicrystal with its guests, in our DFT code (272 atoms): 96 s on one H200.", "RPBE single points of the grains' perfect crystals, in our DFT code (2 atoms): 26 s on one H200.", "r²SCAN single point of the bicrystal, in our DFT code (270 atoms): 165 s on one H200.", "PBEsol single point of the bicrystal, in our DFT code (270 atoms): 92 s on one H200.", "RPBE single point of the bicrystal, in our DFT code (270 atoms): 92 s on one H200.", "r²SCAN transmission in our DFT code, 3 runs (399 to 400 atoms): 443 to 460 s each on one H200.", "PBEsol transmission in our DFT code, 2 runs (399 to 400 atoms): 395 to 405 s each on one H200.", "LAK transmission in our DFT code, 2 runs (399 to 400 atoms): 512 to 567 s each on one H200.", "r²SCAN relaxation of the boundary with its guests taken out again, in our DFT code (270 atoms): 22 s on one H200."]}